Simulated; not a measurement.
{"formula": "IrS2", "space_group": "Pnma", "property": "a calculation that gave no result", "of": "the gap in a hybrid that is tuned to an exact condition in this crystal", "method": {"name": "an optimally tuned hybrid, starting from the crystal as relaxed in r²SCAN", "program": "Our DFT code; Quantum ESPRESSO 7.5 and the patched development version 8.0dev_s227 for the tuning; Wannier90 4.0.3", "in_general": "It is a PBE-based variant of Wing et al.'s hybrid (arXiv:2012.03278). Exact exchange has a share 1/ε∞ at long range. At short range it is tuned until removing an electron from a valence Wannier function costs its level's depth. Elements beyond Ni bring spin–orbit coupling. On 16 simple solids' measured cells, ours missed measured gaps by 0.13 eV on average, 0.4 at worst, allowing for omitted zero-point motion. Quantum ESPRESSO gives the energies, Wannier90 the function, pydefect the images' term and our DFT code the bands. Our own scripts find the share and the function's level and spread, and take spin–orbit coupling and off-mesh edges from a simpler hybrid."}, "notes": ["Its times may leave out other runs that it had begun."], "structure": {"cell": {"a": 19.947, "b": 3.58, "c": 5.655}, "sites": [["Ir", "4c", 0.0773, 0.25, 0.0733], ["Ir", "4c", 0.3039, 0.25, 0.0588], ["S", "4c", 0.1236, 0.25, 0.4531], ["S", "4c", 0.2633, 0.25, 0.6793], ["S", "4c", 0.3591, 0.25, 0.4366], ["S", "4c", 0.4914, 0.25, 0.7232]], "relaxed_in": "r²SCAN", "starting_structure": "a measured one from the Crystallography Open Database"}, "notes_on_the_results": {"notes": ["The electrons did not reach self-consistency in the tuning's supercell."]}, "run_times": {"this_calculation": ["Our DFT code, r²SCAN DFPT permittivity and Born charges with their ground state (24 atoms, 96 k-points, 640-point k-mesh for the field's response in a reduced basis): 12 min on 16 vCPUs (AMD EPYC)."]}}